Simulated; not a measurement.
{"formula": "Hf0.619W0.381Se2", "space_group": "P-3m1", "property": "random alloy", "of": {"alloy": "Hf1-xWxSe2", "x": 0.381}, "method": {"name": "r²SCAN+rVV10 on a special quasirandom cell of 63 atoms, at 0 K and without the entropy of mixing", "program": "The DFT code, and icet 4.0 for the arrangement", "known_error": "We have no test on such alloys, and in our tests on eight alloys of two metals, the mixing energy missed the measured or fitted one by 17 meV per atom on average, and by 48 in Cu–Au."}, "notes": ["In our tests on metals, r²SCAN made strong magnets' moments 14% too large on average, and gave moments to many that have no magnetic order, which can also shift a mixing energy.", "Without a U, r²SCAN's gap in a compound with moments on an open d shell can be several times too narrow, or missing.", "Spin–orbit coupling is left out, though it is strong on W, and can change or remove the moments, and with them the order and any gap.", "The distances are means over each shared site's 6 nearest atoms.", "The formation energy is relative to hcp Hf, bcc W and trigonal Se."], "caution": "Some of these results are doubtful; see the notes after them.", "structure": {"cell": {"a": 3.611, "c": 6.258}, "sites": [[{"Hf": 0.619, "W": 0.381}, "1a", 0, 0, 0], ["Se", "2d", "1/3", "2/3", 0.2542]], "relaxed_in": "r²SCAN+rVV10", "starting_structure": "one between the relaxed HfSe2 and WSe2, both begun in the structure of HfSe2, which is a calculated one from the Materials Project"}, "values": {"mixing_energy_meV_per_atom": 19.2, "interaction_parameter_eV_per_shared_site": 0.244, "formation_energy_eV_per_atom": -1.063, "net_spin_moment_μB_per_atom": 0.06, "mean_sizes_of_spin_moments_in_atomic_spheres_μB": {"W": 0.36}, "density_g_per_cm3": 7.95, "volume_Å3_per_atom": 23.55, "volume_above_vegards_law_percent": 0.3, "mean_nearest_neighbour_distances_Å": {"Hf–Se": 2.65, "W–Se": 2.59}}, "ground_state": {"method": "r²SCAN+rVV10", "program": "dft", "energy_above_hull_meV_per_atom": 128}, "notes_on_the_results": {"notes": ["The cell has no gap in r²SCAN+rVV10, so HSE06 wasn't run.", "By a learned potential, WSe2 would distort in this structure and gain 141 meV per atom. Its energy and volume leave that out, while the alloy's cell was free to distort, so the mixing energy may be too low, and the departure from Vegard's law may be the distortion's.", "Among measured and predicted phases the hull is of HfSe2 (P-3m1) and WSe2 (P6_3/mmc), and lies 109 meV per atom below the end members in this structure, from which the mixing energy is taken.", "The mixing energy takes the end members on the cell's own k-points, and would be 19.1 meV per atom with them on their usual meshes. In our tests on small cells of metals, the k-points left errors of up to 4 meV per atom in the mixing energy.", "Neither end member was found to have moments, and the cell was started with parallel spins on W. Another cell, which was started without spin, gave a mixing energy of 25.5 meV per atom, at x = 0.381. No other start was tried, so a lower state may exist.", "Of its spins, 1 of the 4 on W ended against the net moment, and 1 of the 4 on W had turned over.", "Two W atoms in the cell lie only 2.83 Å apart, against 3.55 for the nearest two of Hf, so its values may be those of bonded pairs.", "The structure is the supercell's average, in HfSe2's symmetry, and the atoms lie up to 0.46 Å from its sites. A learned potential took the relaxation's first steps, and DFT finished it."]}, "run_times": {"this_property": ["r²SCAN+rVV10 single point, 3 runs (3 atoms): from 4 s (196 k-points) to 5 s (600 k-points) on 4 vCPUs, summing to 14 s.", "r²SCAN+rVV10 relaxation, 2 runs (3 atoms): 11 s (288 k-points, 7 steps) and 17 s (600 k-points, 3 steps) on 4 vCPUs (Intel Xeon).", "r²SCAN+rVV10 single point with band energies, 3 runs (3 atoms, 320 k-points): from 6 s (bands at 30 k-points) to 12 s (bands at 207 k-points) on 4 vCPUs, summing to 26 s.", "r²SCAN+rVV10+SOC single point with band energies (3 atoms, 196 k-points, bands at 10 k-points): 5 s on 4 vCPUs (AMD EPYC).", "r²SCAN+rVV10+SOC single point with band energies (3 atoms, 196 k-points, with a search for the band edges over many further k-points): 3 s on 16 vCPUs (AMD EPYC).", "The learned potential PET-MAD, first guess at the structure, which DFT may not use (3 atoms): 11 s on 4 vCPUs (AMD EPYC).", "r²SCAN+rVV10 single point, 9 runs: from 6 s (3 atoms, 196 k-points, spin-polarised) to 41 s (3 atoms, 1,680 k-points) on 4 vCPUs (AMD EPYC), summing to 2.0 min.", "r²SCAN+rVV10 single point, 3 runs: from 7 s (6 atoms, 288 k-points, spin-polarised, light settings) to 6.3 min (63 atoms, 80 k-points) on 16 vCPUs (AMD EPYC), summing to 6.6 min.", "r²SCAN+rVV10 single point (63 atoms, 80 k-points, spin-polarised): 7.8 min on 32 vCPUs (AMD EPYC).", "r²SCAN+rVV10 relaxation, 3 runs (3 atoms): from 8 s (243 k-points, 5 steps) to 14 s (726 k-points, 7 steps) on 4 vCPUs (AMD EPYC), summing to 30 s.", "r²SCAN+rVV10 relaxation, 3 runs (6 steps): from 14 s (3 atoms, 4,000 k-points) to 15 min (63 atoms, 36 k-points, spin-polarised) on 16 vCPUs (AMD EPYC), summing to 22 min.", "r²SCAN+rVV10 single point with band energies (3 atoms, 864 k-points, bands at 406 k-points): 8 s on 4 vCPUs (AMD EPYC).", "r²SCAN+rVV10 single point with band energies, 4 runs (63 atoms, 80 k-points, spin-polarised): from 8.6 min (bands at 15 k-points) to 21 min (bands at 147 k-points) on 32 vCPUs (AMD EPYC), summing to 56 min.", "The learned potential PET-OMat, relaxations of the shaken end members, with the choice of their supercell (63 atoms): 2.7 min on 4 vCPUs (AMD EPYC).", "icet and the learned potential PET-OMat, search for a special quasirandom structure, and its relaxation to start DFT from (63 atoms): 2.8 min on 4 vCPUs (AMD EPYC).", "r²SCAN+rVV10 relaxation, unconverged, 4 runs (63 atoms, 36 k-points): from 7.3 min (6 steps) to 29 min (spin-polarised, 7 steps) on 16 vCPUs (AMD EPYC), summing to 79 min.", "r²SCAN+rVV10 relaxation, unconverged (63 atoms, 36 k-points, spin-polarised, 7 steps): 15 min on 32 vCPUs (AMD EPYC).", "Together these used 71 vCPU-hours.", "Of these, the runs added for a random alloy's supercell (methods run: r²SCAN+rVV10, a learned potential) used 71 vCPU-hours.", "A calculation may also rest on runs that weren't added for it.", "Its runs, timed or not, include those on its pure end members."]}}